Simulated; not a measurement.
{"formula": "Nb3Au", "space_group": "Pm-3n", "property": "core-level shift in X-ray photoemission", "of": {"line": "Au 4f", "reference": "gold, in space group 225"}, "method": {"name": "r²SCAN without spin–orbit coupling, with a core electron lifted to the Fermi level on one atom in a supercell of 32 atoms, and the valence electrons relaxed (ΔSCF). Our own script subtracts the reference crystal's result", "program": "VASP 6.6.1", "known_error": "Our only tests on magnets were ten lines of Fe, Co, Ni, NiO, Co₃Sn₂S₂, CuBi₂O₄ and VN (to which r²SCAN gives moments), of which divalent Cu's lay 1.5 eV below the measured one, and the others from 0.7 below to 0.4 above, while in ionic oxides without moments most lines were about 1 eV too high."}, "notes": ["A positive shift is a higher binding energy than the reference's. The initial-state part is from the level's depth in the ground state, and the screening part is positive where the hole is screened less well than in the reference. Satellites, vibrations and surfaces are left out.", "The level's depth is from the crystal's own cell, and the screening part from two runs of the supercell with the same settings, with the hole and without. There the hole's atom is a species of its own, and the others may have softer PAW files.", "The reference was calculated at its measured structure."], "caution": "The crystal's structure or ground state is in some doubt; see the notes after the results.", "structure": {"cell": {"a": 5.218}, "sites": [["Nb", "6c", 0.25, 0, 0.5], ["Au", "2a", 0, 0, 0]], "relaxed_in": "r²SCAN", "starting_structure": "a measured one from the Crystallography Open Database"}, "values": {"binding_energy_from_the_fermi_level_eV": 84.91, "binding_energy_shift_eV": 0.91, "initial_state_part_eV": 1.28, "screening_part_eV": -0.37, "counted_from": "the Fermi level", "reference_counted_from": "the Fermi level"}, "ground_state": {"method": "r²SCAN", "program": "our DFT code", "energy_above_hull_meV_per_atom": 5, "magnetic_order": "ferromagnetic", "kind_of_order_is_decided_in_this_method": false}, "notes_on_the_results": {"notes": ["The spins were started in the crystal's ferromagnetic order. The reference, gold, is calculated with no moments allowed, so any shift includes what the moments themselves do.", "The remaining notes are on the crystal's structure and ground state.", "The magnetic order is undecided, since the lowest states are too close to rank with confidence. DFT often gives a metal weak moments that the real one lacks, so this one's may not be real."]}, "run_times": {"this_property": ["VASP, r²SCAN ground state with its core levels, 2 runs: 14 s (1 atom, 23×23×23 k-mesh) and 2.5 min (8 atoms, 686 k-points, spin-polarised) on 16 vCPUs (AMD EPYC).", "VASP, r²SCAN ΔSCF core-level binding energy from a ground state and a core-hole run, 2 runs (4×4×4 k-mesh): 2.1 min (27 atoms) and 8.8 min (32 atoms, spin-polarised) on 16 vCPUs (AMD EPYC).", "Together these used 3.6 vCPU-hours.", "Its runs, timed or not, include those on its reference."]}}